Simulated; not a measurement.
{"formula": "Cs2CuCl7", "space_group": "I4/mmm", "property": "spin–orbit splittings at the band edges", "method": {"name": "r²SCAN with spin–orbit coupling", "program": "dft", "known_error": "In our tests on 11 semiconductors with no atom heavier than tellurium, r²SCAN's split-off energies were typically 5% under the measured ones (in Carrier and Wei, arXiv:cond-mat/0403409), while its gaps are usually too narrow, and its spin splittings have had only one test against measurement (Sakano et al., arXiv:1205.3005)."}, "notes": ["The bands, and so the gap, were made self-consistent with spin–orbit coupling, with no atom moved.", "The crystal has an inversion, which with time reversal keeps every level twofold, so no band's spins are split.", "Coordinates of k are in the reciprocal axes of the conventional cell.", "The remaining notes are on the crystal's structure and ground state.", "DFT overbinds the Cl₃⁻ ion. In our test of the free ion, Cl⁻ and Cl₂ bind by 1.07 eV in CCSD(T), but by 1.50 in r²SCAN and 1.29 in HSE06. So a crystal that holds it can seem more stable than it is, by about that difference for each ion. In our tests on three salts of Br₃⁻ and I₃⁻, which are measured from the solid halogens, r²SCAN and HSE06 differed by under 0.1 eV, against 0.6 to 0.7 for those of F₃⁻.", "r²SCAN+rVV10 puts Cu's and Ag's filled d levels too high, so such a compound's gap is typically 1 to 2 eV too narrow, and can close."], "structure": {"cell": {"a": 7.421, "c": 10.328}, "sites": [["Cs", "4d", 0, 0.5, 0.25], ["Cu", "2a", 0, 0, 0], ["Cl", "2b", 0, 0, 0.5], ["Cl", "4e", 0, 0, 0.2786], ["Cl", "8h", 0.2076, 0.2076, 0]], "relaxed_in": "r²SCAN+rVV10", "starting_structure": "a guess, made by putting other elements into another crystal's structure, and relaxing or resizing it with learned potentials"}, "values": {"r²SCAN_gap_without_the_coupling_eV": 0.95, "r²SCAN_gap_with_the_coupling_eV": 0.94, "valence_top_at": "zone-boundary point k = (0.5, 0.5, 0.5)", "conduction_bottom_at": "zone-boundary point k = (0.5, 0.5, 0)", "valence_spin_splitting_meV": 0, "valence_spin_splitting_coefficient_α_eV_Å": 0, "conduction_spin_splitting_meV": 0, "conduction_spin_splitting_coefficient_α_eV_Å": 0}, "ground_state": {"method": "r²SCAN+rVV10", "program": "dft", "energy_above_hull_meV_per_atom": 0, "magnetic_order": "none"}, "notes_on_the_results": {"notes": ["Without the coupling, neither edge is a threefold level that lies clear of the other bands, so no split-off energy is given."]}, "run_times": {"this_property": ["r²SCAN single point, 2 runs (10 atoms): 5 s (3×3×3 k-mesh) and 13 s (5×5×5 k-mesh) on 4 vCPUs (AMD EPYC).", "r²SCAN single point with band energies, 2 runs (10 atoms, 3×3×3 k-mesh): 8 s (bands at 39 k-points) and 13 s (bands at 31 k-points) on 4 vCPUs (AMD EPYC).", "r²SCAN+SOC single point with band energies (10 atoms, 3×3×3 k-mesh, with a search for the band edges over many further k-points): 6 s on 16 vCPUs (AMD EPYC).", "Together these used 4.2 vCPU-minutes."]}}